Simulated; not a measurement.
{"formula": "CaCoRhGe2", "space_group": "I-4m2", "property": "magnetic ground state among collinear orders", "method": {"name": "r²SCAN", "program": "dft", "known_error": "On metals of V to Ni other than oxides and halides in our tests, it told rightly whether a magnet has a net moment or is an antiferromagnet in 82 of 96, made strong magnets' net moments 14% too large on average, and gave moments to 13 of 22 that have no magnetic order. Its competing phases and elements may have used any of our builds. Put on one zero, their energies agreed within 0.13 meV per atom in nine of ten, but about one magnetic run in fifty ended in another state."}, "notes": ["The moments are spins alone, and a site's is that within a sphere whose radius is about 0.4 of its atom's shortest bond.", "r²SCAN puts the magnetic metals Cr, Fe and Co too low in energy beside many of their compounds, so one that has been made can seem unstable, most of all where that element is among its competing phases.", "Plain r²SCAN's moments in the antiferromagnetic metals that we tested were about right where the measured ones are large, but 1 to 2 μB too high where those are about 2 μB or less. Plain r²SCAN also gives moments, small or large, to many metals that have no magnetic order."], "caution": "Some of these results are doubtful; see the notes after them.", "values": {"magnetic_order": "antiferromagnetic", "kind_of_order_is_decided_in_this_method": false, "net_moment_μB_per_formula_unit": 0.0, "site_moments_μB": {"Co": [0.59, -0.59]}, "list_of_orders": [{"order": "the ground state's order (spins opposed in half of the Co–Co pairs at 4.04 Å)", "energy_meV_per_magnetic_atom": -2.7}, {"order": "no moments", "energy_meV_per_magnetic_atom": 0}]}, "structure": {"cell": {"a": 4.047, "c": 10.379}, "sites": [["Ca", "2a", 0, 0, 0], ["Co", "2c", 0, 0.5, 0.25], ["Rh", "2d", 0, 0.5, 0.75], ["Ge", "4e", 0, 0, 0.3719]], "relaxed_in": "r²SCAN", "starting_structure": "a calculated one from the Open Quantum Materials Database"}, "ground_state": {"method": "r²SCAN", "program": "dft", "energy_above_hull_meV_per_atom": 24}, "notes_on_the_results": {"notes": ["By their coarse meshes of k-points, the list's energies can be several meV off.", "The magnetic order is undecided, since the lowest states are too close to rank with confidence. The values are for one of them. Spins are opposed in half of the Co–Co pairs at 4.05 Å and in all at 5.72 Å. The spins form alternating (101) layers, 3.8 Å apart. Only some starts reach its moments, and DFT often gives such a metal moments that the real one lacks, so this one's may not be real.", "This is the lowest state found from seven collinear starts. The list's distances and energies, per Co, are from rougher runs with fewer k-points, on the structure relaxed from parallel spins. With the two compared states relaxed and with the full k-points, this state lies 2.4 meV per Co below the state without moments."]}}